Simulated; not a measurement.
{"formula": "MgZnPdF6", "space_group": "P-31c", "property": "relaxed structure and formation energy", "method": {"name": "r²SCAN", "program": "dft", "known_error": "On oxides and halides in our tests, it missed measured formation enthalpies by 0.07 eV per atom and volumes by 1% on average. Its competing phases and elements may have used any of our builds. Put on one zero, their energies agreed within 0.13 meV per atom in nine of ten, but about one magnetic run in fifty ended in another state."}, "notes": ["A learned potential took the relaxation's first steps, and DFT finished it. No distortion of lower symmetry was looked for, except any that an order of spins or orbitals brings, so the crystal may be unstable against one.", "The hull is built from a list of measured and predicted phases of these elements, in the same method. Most of those were relaxed by a learned potential and then loosely by DFT, which in a few left the potential's cell as it was.", "In our tests the cohesive energies of 22 transition metals missed by 0.4 eV per atom on average, and a compound carries its elements' errors in proportion.", "Through its 6 F, Mg shares edges with 3 Zn, and corners with 6 Pd. Through its 6 F, Zn shares edges with 3 Mg, and corners with 6 Pd. Through its 6 F, Pd shares corners with 6 Mg and 6 Zn.", "Our list of phases has no other structure of this formula, so none was compared.", "r²SCAN can choose the wrong magnetic order, or give one to a crystal that really has none."], "caution": "Some of these results are doubtful; see the notes after them.", "structure": {"cell": {"a": 5.219, "c": 9.154}, "sites": [["Mg", "2c", "1/3", "2/3", 0.25], ["Zn", "2d", "2/3", "1/3", 0.25], ["Pd", "2b", 0, 0, 0], ["F", "12i", 0.0061, 0.3524, 0.1341]], "relaxed_in": "r²SCAN", "before_relaxation": {"source": "a calculated one from the Alexandria database", "space_group": "P-31c", "cell": {"a": 5.312, "c": 9.275}, "sites": [["Mg", "2c", "1/3", "2/3", 0.25], ["Zn", "2d", "2/3", "1/3", 0.25], ["Pd", "2b", 0, 0, 0], ["F", "12i", 0.0069, 0.3521, 0.1343]]}}, "values": {"formation_energy_eV_per_atom": -2.583, "energy_above_hull_meV_per_atom": 30, "cohesive_energy_eV_per_atom": 3.98, "band_gap_eV": 2.48, "gap_is_direct": false, "least_direct_gap_eV": 2.49, "density_g_per_cm3": 4.77, "volume_Å3_per_atom": 11.99, "magnetic_order": "antiferromagnetic", "kind_of_order_is_decided_in_this_method": true, "net_moment_μB_per_formula_unit": 0.0, "dimensions_of_bonding": 3, "is_polar": false, "nearest_neighbours_Å": {"Mg–F": 1.98, "Zn–F": 2.02, "Pd–F": 2.2}, "neighbours": {"Mg": "6 F at 1.98 Å [MgF₆ octahedron, angles 84 to 94°]", "Zn": "6 F at 2.02 Å [ZnF₆ octahedron, angles 81 to 95°]", "Pd": "6 F at 2.20 Å [PdF₆ octahedron]", "F": "1 Mg at 1.98 Å, 1 Zn at 2.02 Å and 1 Pd at 2.20 Å"}, "shortest_distances_of_other_pairs_Å": {"Mg–Zn": 3.01, "Mg–Pd": 3.78, "Zn–Pd": 3.78}, "lowest_mixture_of_other_formulas": [{"formula": "MgF2", "space_group": "P4_2/mnm", "share_of_atoms": 0.333, "formation_energy_eV_per_atom": -3.835, "structure_is_from": "the Materials Project"}, {"formula": "PdF2", "space_group": "Pa-3", "share_of_atoms": 0.333, "formation_energy_eV_per_atom": -1.412, "structure_is_from": "the Materials Project"}, {"formula": "ZnF2", "space_group": "P4_2/mnm", "share_of_atoms": 0.333, "formation_energy_eV_per_atom": -2.591, "structure_is_from": "the Materials Project"}], "energy_above_that_mixture_meV_per_atom": 30}, "notes_on_the_results": {"notes": ["The formation energy is relative to hcp Mg, hcp Zn, fcc Pd (ferromagnetic in r²SCAN, unlike the real metal; the moments lower that metal by about 10 meV per Pd atom) and F₂ molecules.", "The PdF₂ in the mixture lies 2 meV per atom below its usual form, which is in space group P4_2/mnm (COD 2310524).", "The band gap is indirect, from M to L. The least direct gap lies at M.", "Without a U, the gap in r²SCAN of a compound with moments on an open d shell can be several times too narrow."]}, "run_times": {"relaxation_and_ground_state": ["The learned potential PET-MAD, first guess at the structure, which DFT may not use (18 atoms): 17 s on 4 vCPUs (AMD EPYC).", "r²SCAN single point, 6 runs (18 atoms): from 8 s (48 k-points, light settings) to 15 s (96 k-points, spin-polarised, light settings) on 4 vCPUs (AMD EPYC), summing to 69 s.", "r²SCAN single point, 7 runs (spin-polarised): from 9 s (36 atoms, 24 k-points, light settings) to 28 s (72 atoms, 24 k-points, light settings) on 16 vCPUs (AMD EPYC), summing to 98 s.", "r²SCAN relaxation (18 atoms, 48 k-points, spin-polarised, 4 steps): 6 s on 16 vCPUs (AMD EPYC).", "r²SCAN single point with band energies, 2 runs (18 atoms, 196 k-points, spin-polarised): 19 s (bands at 74 k-points) and 19 s (bands at 63 k-points) on 16 vCPUs (AMD EPYC).", "Together these used 44 vCPU-minutes."]}}